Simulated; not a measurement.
{"formula": "Cs3RbCd2Sn2", "space_group": "Pm", "property": "refractive index and optical absorption", "method": {"name": "r²SCAN by independent particles, moved to HSE06's gap, without excitons, local fields, phonons or spin–orbit coupling", "program": "dft", "known_error": "In our tests on 54 crystals with direct gaps over 1.2 eV, it missed the refractive index measured below the gap by 3% on average, while Abbe numbers were about a quarter too high, and absorption near the edge was often only half the measured."}, "caution": "The crystal's structure or ground state is in some doubt; see the notes after the results.", "structure": {"cell": {"a": 7.262, "b": 6.952, "c": 7.577, "beta": 107.23}, "sites": [["Cs", "1a", 0, 0, 0], ["Cs", "1a", 0.345, 0, 0.6722], ["Cs", "1b", 0.0641, 0.5, 0.3619], ["Rb", "1b", 0.7245, 0.5, 0.6925], ["Cd", "2c", 0.5315, 0.249, 0.1864], ["Sn", "1a", 0.7741, 0, 0.4346], ["Sn", "1b", 0.3028, 0.5, 0.9288]], "relaxed_in": "r²SCAN", "starting_structure": "a calculated one from the Open Quantum Materials Database"}, "values": {"refractive_index_at_long_wavelengths": 3.16, "electronic_permittivity": 10.0, "refractive_index_at_589_nm": 3.7, "refractive_index_at_589_nm_by_polarisation": {"at 32° from a": 2.83, "along b": 3.81, "at 49° from c": 4.34}, "birefringence_at_long_wavelengths": 0.641, "birefringence_at_589_nm": 1.507, "abbe_number": null, "onset_of_direct_absorption_at_1_per_μm_eV": 0.75, "onset_above_band_gap_eV": 0.1, "onset_of_direct_absorption_at_10_per_μm_eV": 1.52, "direct_absorption_at_589_nm_per_μm": 39, "efficiency_of_an_ideal_solar_cell_0.5_μm_thick_by_direct_absorption_percent": 18.9}, "ground_state": {"method": "r²SCAN", "program": "dft", "energy_above_hull_meV_per_atom": 2, "magnetic_order": "none"}, "notes_on_the_results": {"notes": ["Every transition is moved up by 0.17 eV, which makes the least direct gap 0.65 eV, as in HSE06. That is also its band gap.", "The transition across r²SCAN's least direct gap, at Γ, is weak: its Kane energy 2|p|²/m is 0.26 eV, as a mean over polarisations. The first transition at that point whose mean Kane energy is 1 eV or more lies 1.19 eV higher.", "Some polarisation reaches 1 per μm at 0.66 eV, and at 1.26 eV all of them do, a spread of 0.60 eV. The first polarisation lies at 34° from c and the last along b, 90° apart.", "Up to 8 eV, the mean ε₂, smoothed by 0.1 eV, has peaks of 17 at 2.4 eV and 6.3 at 4.4 eV.", "Light of 589 nm lies above the direct gap, so the index there is the real part of a complex one, which we haven't tested and which can change fast with the wavelength. The mean index doesn't rise from 656 nm to 486, where it is 3.62 and 2.28, so it has no Abbe number.", "Sunlight (AM1.5G) offers 61.1 mA/cm² above the band gap of 0.65 eV, of which a film 500 nm thick on a mirror, with no reflection at its front, absorbs 54.7. With only the radiative loss of a perfect absorber with that gap, a film's efficiency would be 18.9%.", "The onsets share the error of HSE06's gap. In our tests on 27 semiconductors to which it gave under 1 eV, HSE06 missed the measured gap by 0.2 eV on average.", "The remaining notes are on the crystal's structure and ground state.", "In r²SCAN, a gap as narrow as this crystal's is often half the real one, or less."]}, "run_times": {"this_property": ["HSE06 single point with band energies (8 atoms, 40 k-points, bands at 4 k-points): 39 s on 16 vCPUs (Intel Xeon).", "r²SCAN single point with independent-particle optics (8 atoms, 90 k-points, 113 bands, k·p interpolation between the k-points): 3.5 min on 4 vCPUs (Intel Xeon).", "r²SCAN single point with independent-particle optics (8 atoms, 90 k-points, 1 k-point for the optics, 13 empty bands): 74 s on 4 vCPUs (Intel Xeon).", "Together these used 29 vCPU-minutes."]}}